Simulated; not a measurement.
{"series": "Selective deposition: each inhibitor on 4H-SiC(0001), with one OH on each top Si atom", "what_changes": "the inhibitor", "about": "These values are gathered from the members' own records, and the series may have further members that aren't given here. A pair of members is compared in the methods that have both. The methods disagree on it if two put it in opposite orders, each by more than any stated margin, and it's otherwise too close to tell if one is within that margin. Signs are counted likewise. A percentage is null where the mean size is within the margin. Agreement between methods doesn't show that they're right.", "quantities": [{"quantity": "the whole molecule's adsorption energy, in eV", "methods_and_checks": ["Plane-wave PAW DFT on slabs in the DFT code. Learned potentials proposed the structures, r²SCAN+rVV10 converged them, and any other method is a single point on those. Energies have no zero-point terms. The fastest of the searched reactions is taken for each member, by transition-state theory at 250 °C and 10 Pa, so its sort can change along the series. No rate can exceed the gas's collisions with a site. A star marks what is bound to the surface, and an amorphous face is one small patch, whose sites may not be typical. A product can fall back until its by-product leaves, or until a further step uses it up, which is assumed to take a second. An H atom that splits off an arriving molecule on a metal is assumed not to return. This method's transition states missed our check against measurements: r²SCAN+rVV10 put 18 of 19, mostly of small molecules on silicon and metals, lower against the gas than experiments do, and was off by 0.38 eV on average (76% of their mean size, or 3.7 decades in a rate at 250 °C), and rev-vdW-DF2 by 0.30 eV (59%). A second check judged r²SCAN+rVV10's mean errors by pass marks that we fixed beforehand. Its measurements are mostly of small molecules, and its desorptions mostly of weakly bound ones, near 200 K. The 55 free-energy barriers to desorption from metals were 22% off, mostly too high, which passes, but is no better than guessing one value for all (rev-vdW-DF2 was 30% off, mostly too low, and misses). Without Au and Ag r²SCAN+rVV10's error is 32%, which would miss. The 31 on bare oxides and graphite were 18% off, which passes (rev-vdW-DF2 was 29% off, and misses). The 20 prefactors of desorption were 1.5 decades off, mostly too high, which only just passes, but is no better than guessing one value for all. The 16 free-energy barriers to a first reaction on metals were 26% off, mostly too low, which misses (rev-vdW-DF2 was 26% off, mostly too low, and misses). The 14 free-energy barriers to a layer's decomposition on metals were 51% off, mostly too high, which misses, and is no better than guessing one value for all (rev-vdW-DF2 was 50% off, and misses). The worst was four times too high, in a perfect layer that left its fragments no free site, and 3 more layers gave no value. The 10 chances that a precursor reacts at a collision were 4.2 decades off, too high in 8, which misses, and is no better than guessing one value for all (rev-vdW-DF2 was 4.0 decades off, too high in 8, and misses). About half of those references are our estimates from the dose that saturates a face, whereas the calculation is for its best site. The 12 chances that H₂ or CH₄ reacts at a collision with a metal were 1.6 decades off, too high in 12, which passes (rev-vdW-DF2 was 1.0 decades off, too high in 10, and passes). The 43 full layers' densities were 27% off, which misses. On metals the outcome was right for 42 of 43 molecules that react on heating, and 18 of 27 that leave whole, which misses. Another 5 of its slowest cases hadn't ended. No rate was checked for a precursor of Mo, Ru or Hf, on a native oxide, or for any precursor on a layer. These are calculated steps on ideal slabs, and no forecast of whether or where a film grows, even where the methods agree. A rule that we built on such steps called 22 of 50 published cases of selective deposition rightly (44%), where always saying “no selectivity” gets 25."], "members": [{"member": "BuSH [butanethiol]", "r²SCAN+rVV10": -0.53, "rev-vdW-DF2": -0.45, "optB88-vdW": -0.64, "HSE06-D3(BJ)": -0.54, "ωB97M-V": -0.57}, {"member": "SiMe₃(NMe₂) [(dimethylamino)trimethylsilane]", "r²SCAN+rVV10": -0.64, "rev-vdW-DF2": -0.55, "optB88-vdW": -0.77, "HSE06-D3(BJ)": -0.63, "ωB97M-V": -0.68}, {"member": "aniline", "r²SCAN+rVV10": -0.64, "rev-vdW-DF2": -0.55, "optB88-vdW": -0.74, "HSE06-D3(BJ)": -0.64, "ωB97M-V": -0.67}], "agreement": {"margin": 0.03, "all methods": {"on_each_member's_sign": {"agree": 3, "disagree": 0}, "on_each_pair's_order": {"agree": 2, "disagree": 0, "too_close_to_tell": 1}}, "rev-vdW-DF2 against r²SCAN+rVV10": {"on_each_member's_sign": {"agree": 3, "disagree": 0}, "on_each_pair's_order": {"agree": 2, "disagree": 0, "too_close_to_tell": 1}, "mean_difference": 0.0867, "mean_absolute_difference_as_percent_of_the_mean_size": 14.4, "mean_absolute_difference_in_changes_between_members_as_percent_of_their_mean_size": 9.1}, "optB88-vdW against r²SCAN+rVV10": {"on_each_member's_sign": {"agree": 3, "disagree": 0}, "on_each_pair's_order": {"agree": 2, "disagree": 0, "too_close_to_tell": 1}, "mean_difference": -0.113, "mean_absolute_difference_as_percent_of_the_mean_size": 18.8, "mean_absolute_difference_in_changes_between_members_as_percent_of_their_mean_size": 27.3}, "HSE06-D3(BJ) against r²SCAN+rVV10": {"on_each_member's_sign": {"agree": 3, "disagree": 0}, "on_each_pair's_order": {"agree": 2, "disagree": 0, "too_close_to_tell": 1}, "mean_difference": 0.0, "mean_absolute_difference_as_percent_of_the_mean_size": 1.1, "mean_absolute_difference_in_changes_between_members_as_percent_of_their_mean_size": 18.2}, "ωB97M-V against r²SCAN+rVV10": {"on_each_member's_sign": {"agree": 3, "disagree": 0}, "on_each_pair's_order": {"agree": 2, "disagree": 0, "too_close_to_tell": 1}, "mean_difference": -0.0367, "mean_absolute_difference_as_percent_of_the_mean_size": 6.1, "mean_absolute_difference_in_changes_between_members_as_percent_of_their_mean_size": 9.1}}}, {"quantity": "the energy of the fastest reaction's top, from the reactants, in eV", "methods_and_checks": ["Plane-wave PAW DFT on slabs in the DFT code. Learned potentials proposed the structures, r²SCAN+rVV10 converged them, and any other method is a single point on those. Energies have no zero-point terms. The fastest of the searched reactions is taken for each member, by transition-state theory at 250 °C and 10 Pa, so its sort can change along the series. No rate can exceed the gas's collisions with a site. A star marks what is bound to the surface, and an amorphous face is one small patch, whose sites may not be typical. A product can fall back until its by-product leaves, or until a further step uses it up, which is assumed to take a second. An H atom that splits off an arriving molecule on a metal is assumed not to return. This method's transition states missed our check against measurements: r²SCAN+rVV10 put 18 of 19, mostly of small molecules on silicon and metals, lower against the gas than experiments do, and was off by 0.38 eV on average (76% of their mean size, or 3.7 decades in a rate at 250 °C), and rev-vdW-DF2 by 0.30 eV (59%). A second check judged r²SCAN+rVV10's mean errors by pass marks that we fixed beforehand. Its measurements are mostly of small molecules, and its desorptions mostly of weakly bound ones, near 200 K. The 55 free-energy barriers to desorption from metals were 22% off, mostly too high, which passes, but is no better than guessing one value for all (rev-vdW-DF2 was 30% off, mostly too low, and misses). Without Au and Ag r²SCAN+rVV10's error is 32%, which would miss. The 31 on bare oxides and graphite were 18% off, which passes (rev-vdW-DF2 was 29% off, and misses). The 20 prefactors of desorption were 1.5 decades off, mostly too high, which only just passes, but is no better than guessing one value for all. The 16 free-energy barriers to a first reaction on metals were 26% off, mostly too low, which misses (rev-vdW-DF2 was 26% off, mostly too low, and misses). The 14 free-energy barriers to a layer's decomposition on metals were 51% off, mostly too high, which misses, and is no better than guessing one value for all (rev-vdW-DF2 was 50% off, and misses). The worst was four times too high, in a perfect layer that left its fragments no free site, and 3 more layers gave no value. The 10 chances that a precursor reacts at a collision were 4.2 decades off, too high in 8, which misses, and is no better than guessing one value for all (rev-vdW-DF2 was 4.0 decades off, too high in 8, and misses). About half of those references are our estimates from the dose that saturates a face, whereas the calculation is for its best site. The 12 chances that H₂ or CH₄ reacts at a collision with a metal were 1.6 decades off, too high in 12, which passes (rev-vdW-DF2 was 1.0 decades off, too high in 10, and passes). The 43 full layers' densities were 27% off, which misses. On metals the outcome was right for 42 of 43 molecules that react on heating, and 18 of 27 that leave whole, which misses. Another 5 of its slowest cases hadn't ended. No rate was checked for a precursor of Mo, Ru or Hf, on a native oxide, or for any precursor on a layer. These are calculated steps on ideal slabs, and no forecast of whether or where a film grows, even where the methods agree. A rule that we built on such steps called 22 of 50 published cases of selective deposition rightly (44%), where always saying “no selectivity” gets 25."], "members": [{"member": "BuSH [butanethiol]", "note": "OH* + BuSH → SBu* + H₂O. A stretch of its way has no located saddle, and a higher one may lie there. One of its bonds parts where no saddle was located, so its saddle is that of another stage. ", "r²SCAN+rVV10": 2.66, "rev-vdW-DF2": 2.61, "optB88-vdW": 2.6, "HSE06-D3(BJ)": 2.55, "ωB97M-V": 2.87}, {"member": "SiMe₃(NMe₂) [(dimethylamino)trimethylsilane]", "note": "O–H* + SiMe₃(NMe₂) → O–SiMe₃* + HNMe₂. One of its bonds parts where no saddle was located, so its saddle is that of another stage.", "r²SCAN+rVV10": 0.96, "rev-vdW-DF2": 1.07, "optB88-vdW": 0.85, "HSE06-D3(BJ)": 1.01, "ωB97M-V": 0.92}, {"member": "aniline", "note": "OH* + aniline → NHPh* + H₂O. A stretch of its way has no located saddle, and a higher one may lie there. Its top has no imaginary vibration among the atoms that were moved, so it's very flat, or needs more of the face to move. ", "r²SCAN+rVV10": 2.68, "rev-vdW-DF2": 2.64, "optB88-vdW": 2.63, "HSE06-D3(BJ)": 2.56, "ωB97M-V": 2.73}], "agreement": {"margin": 0.03, "all methods": {"on_each_member's_sign": {"agree": 3, "disagree": 0}, "on_each_pair's_order": {"agree": 2, "disagree": 0, "too_close_to_tell": 1}}, "rev-vdW-DF2 against r²SCAN+rVV10": {"on_each_member's_sign": {"agree": 3, "disagree": 0}, "on_each_pair's_order": {"agree": 2, "disagree": 0, "too_close_to_tell": 1}, "mean_difference": 0.00667, "mean_absolute_difference_as_percent_of_the_mean_size": 3.2, "mean_absolute_difference_in_changes_between_members_as_percent_of_their_mean_size": 9.3}, "optB88-vdW against r²SCAN+rVV10": {"on_each_member's_sign": {"agree": 3, "disagree": 0}, "on_each_pair's_order": {"agree": 2, "disagree": 0, "too_close_to_tell": 1}, "mean_difference": -0.0733, "mean_absolute_difference_as_percent_of_the_mean_size": 3.5, "mean_absolute_difference_in_changes_between_members_as_percent_of_their_mean_size": 3.5}, "HSE06-D3(BJ) against r²SCAN+rVV10": {"on_each_member's_sign": {"agree": 3, "disagree": 0}, "on_each_pair's_order": {"agree": 2, "disagree": 0, "too_close_to_tell": 1}, "mean_difference": -0.06, "mean_absolute_difference_as_percent_of_the_mean_size": 4.4, "mean_absolute_difference_in_changes_between_members_as_percent_of_their_mean_size": 9.9}, "ωB97M-V against r²SCAN+rVV10": {"on_each_member's_sign": {"agree": 3, "disagree": 0}, "on_each_pair's_order": {"agree": 2, "disagree": 0, "too_close_to_tell": 1}, "mean_difference": 0.0733, "mean_absolute_difference_as_percent_of_the_mean_size": 4.8, "mean_absolute_difference_in_changes_between_members_as_percent_of_their_mean_size": 14.5}}}, {"quantity": "the fastest reaction's barrier from the bound molecule, in eV", "methods_and_checks": ["Plane-wave PAW DFT on slabs in the DFT code. Learned potentials proposed the structures, r²SCAN+rVV10 converged them, and any other method is a single point on those. Energies have no zero-point terms. The fastest of the searched reactions is taken for each member, by transition-state theory at 250 °C and 10 Pa, so its sort can change along the series. No rate can exceed the gas's collisions with a site. A star marks what is bound to the surface, and an amorphous face is one small patch, whose sites may not be typical. A product can fall back until its by-product leaves, or until a further step uses it up, which is assumed to take a second. An H atom that splits off an arriving molecule on a metal is assumed not to return. This method's transition states missed our check against measurements: r²SCAN+rVV10 put 18 of 19, mostly of small molecules on silicon and metals, lower against the gas than experiments do, and was off by 0.38 eV on average (76% of their mean size, or 3.7 decades in a rate at 250 °C), and rev-vdW-DF2 by 0.30 eV (59%). A second check judged r²SCAN+rVV10's mean errors by pass marks that we fixed beforehand. Its measurements are mostly of small molecules, and its desorptions mostly of weakly bound ones, near 200 K. The 55 free-energy barriers to desorption from metals were 22% off, mostly too high, which passes, but is no better than guessing one value for all (rev-vdW-DF2 was 30% off, mostly too low, and misses). Without Au and Ag r²SCAN+rVV10's error is 32%, which would miss. The 31 on bare oxides and graphite were 18% off, which passes (rev-vdW-DF2 was 29% off, and misses). The 20 prefactors of desorption were 1.5 decades off, mostly too high, which only just passes, but is no better than guessing one value for all. The 16 free-energy barriers to a first reaction on metals were 26% off, mostly too low, which misses (rev-vdW-DF2 was 26% off, mostly too low, and misses). The 14 free-energy barriers to a layer's decomposition on metals were 51% off, mostly too high, which misses, and is no better than guessing one value for all (rev-vdW-DF2 was 50% off, and misses). The worst was four times too high, in a perfect layer that left its fragments no free site, and 3 more layers gave no value. The 10 chances that a precursor reacts at a collision were 4.2 decades off, too high in 8, which misses, and is no better than guessing one value for all (rev-vdW-DF2 was 4.0 decades off, too high in 8, and misses). About half of those references are our estimates from the dose that saturates a face, whereas the calculation is for its best site. The 12 chances that H₂ or CH₄ reacts at a collision with a metal were 1.6 decades off, too high in 12, which passes (rev-vdW-DF2 was 1.0 decades off, too high in 10, and passes). The 43 full layers' densities were 27% off, which misses. On metals the outcome was right for 42 of 43 molecules that react on heating, and 18 of 27 that leave whole, which misses. Another 5 of its slowest cases hadn't ended. No rate was checked for a precursor of Mo, Ru or Hf, on a native oxide, or for any precursor on a layer. These are calculated steps on ideal slabs, and no forecast of whether or where a film grows, even where the methods agree. A rule that we built on such steps called 22 of 50 published cases of selective deposition rightly (44%), where always saying “no selectivity” gets 25."], "members": [{"member": "BuSH [butanethiol]", "note": "OH* + BuSH → SBu* + H₂O. A stretch of its way has no located saddle, and a higher one may lie there. One of its bonds parts where no saddle was located, so its saddle is that of another stage. ", "r²SCAN+rVV10": 3.19, "rev-vdW-DF2": 3.06, "optB88-vdW": 3.24, "HSE06-D3(BJ)": 3.09, "ωB97M-V": 3.44}, {"member": "SiMe₃(NMe₂) [(dimethylamino)trimethylsilane]", "note": "O–H* + SiMe₃(NMe₂) → O–SiMe₃* + HNMe₂. One of its bonds parts where no saddle was located, so its saddle is that of another stage.", "r²SCAN+rVV10": 1.6, "rev-vdW-DF2": 1.62, "optB88-vdW": 1.62, "HSE06-D3(BJ)": 1.64, "ωB97M-V": 1.61}, {"member": "aniline", "note": "OH* + aniline → NHPh* + H₂O. A stretch of its way has no located saddle, and a higher one may lie there. Its top has no imaginary vibration among the atoms that were moved, so it's very flat, or needs more of the face to move. ", "r²SCAN+rVV10": 3.31, "rev-vdW-DF2": 3.19, "optB88-vdW": 3.37, "HSE06-D3(BJ)": 3.2, "ωB97M-V": 3.4}], "agreement": {"margin": 0.03, "all methods": {"on_each_member's_sign": {"agree": 3, "disagree": 0}, "on_each_pair's_order": {"agree": 2, "disagree": 1}}, "rev-vdW-DF2 against r²SCAN+rVV10": {"on_each_member's_sign": {"agree": 3, "disagree": 0}, "on_each_pair's_order": {"agree": 3, "disagree": 0}, "mean_difference": -0.0767, "mean_absolute_difference_as_percent_of_the_mean_size": 3.3, "mean_absolute_difference_in_changes_between_members_as_percent_of_their_mean_size": 8.8}, "optB88-vdW against r²SCAN+rVV10": {"on_each_member's_sign": {"agree": 3, "disagree": 0}, "on_each_pair's_order": {"agree": 3, "disagree": 0}, "mean_difference": 0.0433, "mean_absolute_difference_as_percent_of_the_mean_size": 1.6, "mean_absolute_difference_in_changes_between_members_as_percent_of_their_mean_size": 2.3}, "HSE06-D3(BJ) against r²SCAN+rVV10": {"on_each_member's_sign": {"agree": 3, "disagree": 0}, "on_each_pair's_order": {"agree": 3, "disagree": 0}, "mean_difference": -0.0567, "mean_absolute_difference_as_percent_of_the_mean_size": 3.1, "mean_absolute_difference_in_changes_between_members_as_percent_of_their_mean_size": 8.8}, "ωB97M-V against r²SCAN+rVV10": {"on_each_member's_sign": {"agree": 3, "disagree": 0}, "on_each_pair's_order": {"agree": 2, "disagree": 1}, "mean_difference": 0.117, "mean_absolute_difference_as_percent_of_the_mean_size": 4.3, "mean_absolute_difference_in_changes_between_members_as_percent_of_their_mean_size": 14.0}}}, {"quantity": "the fastest reaction's effective free-energy barrier G at 250 °C and 10 Pa, in eV, such that its rate for a site is (kT/h) exp(−G/kT)", "methods_and_checks": ["Plane-wave PAW DFT on slabs in the DFT code. Learned potentials proposed the structures, r²SCAN+rVV10 converged them, and any other method is a single point on those. Energies have no zero-point terms. The fastest of the searched reactions is taken for each member, by transition-state theory at 250 °C and 10 Pa, so its sort can change along the series. No rate can exceed the gas's collisions with a site. A star marks what is bound to the surface, and an amorphous face is one small patch, whose sites may not be typical. A product can fall back until its by-product leaves, or until a further step uses it up, which is assumed to take a second. An H atom that splits off an arriving molecule on a metal is assumed not to return. This method's transition states missed our check against measurements: r²SCAN+rVV10 put 18 of 19, mostly of small molecules on silicon and metals, lower against the gas than experiments do, and was off by 0.38 eV on average (76% of their mean size, or 3.7 decades in a rate at 250 °C), and rev-vdW-DF2 by 0.30 eV (59%). A second check judged r²SCAN+rVV10's mean errors by pass marks that we fixed beforehand. Its measurements are mostly of small molecules, and its desorptions mostly of weakly bound ones, near 200 K. The 55 free-energy barriers to desorption from metals were 22% off, mostly too high, which passes, but is no better than guessing one value for all (rev-vdW-DF2 was 30% off, mostly too low, and misses). Without Au and Ag r²SCAN+rVV10's error is 32%, which would miss. The 31 on bare oxides and graphite were 18% off, which passes (rev-vdW-DF2 was 29% off, and misses). The 20 prefactors of desorption were 1.5 decades off, mostly too high, which only just passes, but is no better than guessing one value for all. The 16 free-energy barriers to a first reaction on metals were 26% off, mostly too low, which misses (rev-vdW-DF2 was 26% off, mostly too low, and misses). The 14 free-energy barriers to a layer's decomposition on metals were 51% off, mostly too high, which misses, and is no better than guessing one value for all (rev-vdW-DF2 was 50% off, and misses). The worst was four times too high, in a perfect layer that left its fragments no free site, and 3 more layers gave no value. The 10 chances that a precursor reacts at a collision were 4.2 decades off, too high in 8, which misses, and is no better than guessing one value for all (rev-vdW-DF2 was 4.0 decades off, too high in 8, and misses). About half of those references are our estimates from the dose that saturates a face, whereas the calculation is for its best site. The 12 chances that H₂ or CH₄ reacts at a collision with a metal were 1.6 decades off, too high in 12, which passes (rev-vdW-DF2 was 1.0 decades off, too high in 10, and passes). The 43 full layers' densities were 27% off, which misses. On metals the outcome was right for 42 of 43 molecules that react on heating, and 18 of 27 that leave whole, which misses. Another 5 of its slowest cases hadn't ended. No rate was checked for a precursor of Mo, Ru or Hf, on a native oxide, or for any precursor on a layer. These are calculated steps on ideal slabs, and no forecast of whether or where a film grows, even where the methods agree. A rule that we built on such steps called 22 of 50 published cases of selective deposition rightly (44%), where always saying “no selectivity” gets 25."], "members": [{"member": "BuSH [butanethiol]", "note": "OH* + BuSH → SBu* + H₂O. A stretch of its way has no located saddle, and a higher one may lie there. One of its bonds parts where no saddle was located, so its saddle is that of another stage. In r²SCAN+rVV10 that rate is 10^-29.5 s⁻¹.", "r²SCAN+rVV10": 4.42, "rev-vdW-DF2": 4.36, "optB88-vdW": 4.35, "HSE06-D3(BJ)": 4.31, "ωB97M-V": 4.63}, {"member": "SiMe₃(NMe₂) [(dimethylamino)trimethylsilane]", "note": "O–H* + SiMe₃(NMe₂) → O–SiMe₃* + HNMe₂. One of its bonds parts where no saddle was located, so its saddle is that of another stage. In r²SCAN+rVV10 that rate is 10^-16.1 s⁻¹.", "r²SCAN+rVV10": 3.03, "rev-vdW-DF2": 3.14, "optB88-vdW": 2.92, "HSE06-D3(BJ)": 3.08, "ωB97M-V": 2.99}, {"member": "aniline", "note": "OH* + aniline → NHPh* + H₂O. A stretch of its way has no located saddle, and a higher one may lie there. Its top has no imaginary vibration among the atoms that were moved, so it's very flat, or needs more of the face to move. In r²SCAN+rVV10 that rate is 10^-27.3 s⁻¹.", "rev-vdW-DF2": 4.15, "optB88-vdW": 4.14, "HSE06-D3(BJ)": 4.07, "ωB97M-V": 4.24}]}]}